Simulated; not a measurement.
{"step": "COH* → OH* + C*", "face": "Mo₃Si(110)", "about": "Part of a network of reactions for the thermal atomic layer deposition of Mo3Si on itself. The slab was cut from the crystal at rev-vdW-DF2's lattice (a = 4.891 Å), and is 6.7 Å thick, with its lowest 44% of atoms held and Si outermost. In rev-vdW-DF2 it had the lowest surface energy of 15 endings of 5 low-index faces that aren't polar, each in its smallest cell, at chemical potentials midway between those of the film's equilibria with its two neighbouring solids. In rev-vdW-DF2's tests of this slab with Cl, CO and an adatom, a finer k-mesh than the energies' moved an energy of adsorption by up to 0.008 eV (0.5%), a wider cell (where the site was the same) by 0.005 eV (0.3%), and more held layers by 0.05 eV (3.1%), where the percentages are of those energies' mean size.", "method": "Plane-wave PAW DFT in our DFT code. rev-vdW-DF2 made the structures and vibrations, from starts that learned potentials proposed, and r²SCAN+rVV10, optB88-vdW and RPBE are single points on those structures. optB88-vdW is close kin to rev-vdW-DF2, so their agreement shows little, and RPBE has no dispersion, so it binds large fragments too weakly. A star marks what is adsorbed. Each fragment is alone in its cell on a clean face, where a film that grows is crowded and rough. Energies are electronic, with no zero-point energy unless they say so. The slab is Mo48Si24, with its lowest 32 atoms held, in a cell of 1.35 nm² by 22.5 Å, with a dipole correction. Its k-mesh is 2×2 shifted for structures and 3×3 shifted for energies, which are extrapolated from a Gaussian smearing of 0.2 eV. Each energy had a search for lower electronic states. rev-vdW-DF2's also tested for a magnet, and the other methods have spin only where it found one. Wavenumbers are with the slab held still, so by the reduced mass the stretch of a bond to one of its atoms is too low, by up to about half where that atom is much the lighter. Reactants and products are each at their lowest found, and apart, from runs that aren't among those timed here. Atoms count as bonded within 1.22 times the sum of their covalent radii plus 0.1 Å, and hollows of different stacking aren't told apart.", "search": "The learned potential PET-MAD began 18 scans and 40 guesses with the bonds half made, and refined the lowest, which it also tried at 24 other places. Another learned potential climbed from 32 copies of the lowest tops. DFT tried 4 of the lowest paths, and a lower one may exist. Moves between sites and conformers are taken to be faster than the step. One calculator jumped between all these structures, which is the likely cause of any warning on its trajectory's energy.", "known_errors": ["Against 15 barriers of small molecules on Ru, Rh, Ir and NiAl, derived from measurements (three are those of functionals that match molecular beams, one of them RPBE), the mean absolute error was 0.41 eV (46% of the mean size) in rev-vdW-DF2, 0.50 (55%) in r²SCAN+rVV10, 0.35 (39%) in optB88-vdW and 0.16 (18%) in RPBE. On average rev-vdW-DF2 put the 7 from the gas 0.56 eV (77%) too low, the 5 splittings on the surface 0.29 eV (31%) too low and the 3 recombinations 0.28 eV (22%) too high. In rev-vdW-DF2, 29 differences between them of over 0.2 eV (0.87 on average) were 58% off, and 86% had the right sign. So rev-vdW-DF2 missed our pass mark (0.2 eV and 25%, with differences under 50% off and 85% right in sign). RPBE met it. Trends between faces are barely tested. No measured case had a halogen, a precursor or a large ligand, or was on Mo or a silicide.", "A random 162 steps were searched again on PET-MAD alone, about three times as hard and from another seed. In rev-vdW-DF2 its top was over 0.1 eV lower (about 14% of a typical barrier) in 24, and that much higher in 11. Only 10 of the lower ones were converged saddles that lead to the products, and those were at most 0.5 eV lower.", "As a test of the program alone, VASP made r²SCAN+rVV10 single points on the same structures for 1099 steps of smaller fragments without spin. Its barriers differed from our DFT code's by a mean 0.004 eV (0.6% of their mean size), and by at most 0.03."], "outcome": "The top is a saddle that was converged on DFT's forces, with a negative curvature along its mode. DFT relaxations from its two sides gave the structures before and after it. Those could stop at 0.05 eV/Å, so either may be a shelf and no true minimum.", "top_above_the_reactants_eV": {"rev-vdW-DF2": 0.8, "r²SCAN+rVV10": 0.85, "optB88-vdW": 0.77, "RPBE": 0.97, "range": "0.20 eV, 24% of their mean size (0.08 eV without RPBE)"}, "reaction_energy_eV": {"rev-vdW-DF2": -0.41, "r²SCAN+rVV10": -0.46, "optB88-vdW": -0.47, "RPBE": -0.37, "range": "0.10 eV, 23% of their mean size (0.06 eV without RPBE)", "signs": "agree"}, "rates": {"about": "By transition-state theory, at kT/h over the highest in free energy of the top and the two sides, with no tunnelling, diffusion or count of equivalent paths. Where two fragments meet, a constant is per site, and is to be multiplied by both coverages. The adsorbate's atoms vibrate harmonically on a rigid slab, with imaginary modes and those under 50 cm⁻¹ raised to that, which understates the entropy of what is loosely bound.", "°C": [200, 300, 400], "forward": {"rev-vdW-DF2_zero_point_change_to_the_top_eV": -0.04, "rev-vdW-DF2_prefactor_over_the_top_at_300_°C_per_s": "2.0e+12", "log10_rate_constant_per_s": {"rev-vdW-DF2": [4.2, 5.6, 6.6], "r²SCAN+rVV10": [3.6, 5.2, 6.2], "optB88-vdW": [4.5, 5.9, 6.8], "RPBE": [2.4, 4.2, 5.4], "range": [2.1, 1.7, 1.4], "range_without_RPBE": [0.9, 0.7, 0.6]}}, "backward": {"rev-vdW-DF2_zero_point_change_to_the_top_eV": 0.0, "rev-vdW-DF2_prefactor_over_the_top_at_300_°C_per_s": "1.1e+12", "log10_rate_constant_per_s": {"rev-vdW-DF2": [-0.9, 1.4, 3.0], "r²SCAN+rVV10": [-2.0, 0.5, 2.2], "optB88-vdW": [-1.2, 1.1, 2.8], "RPBE": [-2.3, 0.2, 2.0], "range": [1.4, 1.2, 1.0], "range_without_RPBE": [1.1, 0.9, 0.8]}}}, "in_rev-vdW-DF2": {"apart": {"COH*": "C to 2 Mo and 2 Si", "C*": "C to 3 Mo and 1 Si", "OH*": "O to 1 Si"}, "along_the_path": {"before": {"eV_against_the_top_on_the_structures_mesh": -0.59, "parting_C1–O2_Å": 1.37, "bonded": "C to 2 Mo and 1 Si"}, "top": {"eV_against_the_top_on_the_structures_mesh": 0.0, "parting_C1–O2_Å": 1.87, "bonded": "C to 2 Mo and 1 Si; O to 1 Si"}, "after": {"eV_against_the_top_on_the_structures_mesh": -0.91, "parting_C1–O2_Å": 2.98, "bonded": "C to 2 Mo and 1 Si; O to 1 Si"}}, "at_the_top": {"bonds_to_the_slab_Å": {"C1–Si(s)": [1.9], "C1–Mo(s)": [2.04, 2.08], "O2–Si(s)": [1.84]}, "own_bonds_Å": {"O2–H3": 0.98}, "bader_charge_e": -1.74, "bader_charges_e": {"C1": -1.14, "O2": -1.16, "H3": 0.56}, "work_function_eV": {"clean": 4.7, "with_it": 4.61}, "d_band_centre_of_the_bonded_atoms_when_clean_eV": -0.34, "largest_move_of_a_slab_atom_Å": 0.14, "wavenumbers_cm-1": "352i 150 384 413 469 484 603 866 3560", "structure_Å": "C1 0.00 0.00 0.28; O2 1.20 0.81 1.47; H3 1.66 0.07 1.91; Mo(s) 0.17 0.95 -1.56; Mo(s) -0.16 -1.86 -0.56; Si(s) -1.89 0.19 0.11; Si(s) 2.16 1.62 0.12"}}, "run_times": ["a search for a fragment's poses with the learned potential PET-MAD (75 atoms): 171 s on 16 vCPUs (AMD EPYC).", "a search for a step's saddles with the learned potential PET-MAD (75 atoms): 506 s on 16 vCPUs (Intel Xeon).", "rev-vdW-DF2 search for a saddle and its ends in our DFT code, with the learned potential PET-MAD choosing the steps, 2 runs (75 atoms): 880 to 1,294 s each on 16 vCPUs (AMD EPYC).", "rev-vdW-DF2 relaxation of a slab in our DFT code (72 atoms): 31 s on 16 vCPUs (AMD EPYC).", "rev-vdW-DF2 single point on a slab in our DFT code, with a search for lower electronic states, 3 runs (72 to 75 atoms): 19 to 348 s each on 16 vCPUs (AMD EPYC).", "r²SCAN+rVV10 single point on a slab in our DFT code, with a search for lower electronic states, 2 runs (72 to 75 atoms): 95 to 200 s each on 16 vCPUs (AMD EPYC).", "optB88-vdW single point on a slab in our DFT code, with a search for lower electronic states, 2 runs (72 to 75 atoms): 30 to 73 s each on 16 vCPUs (AMD EPYC).", "RPBE single point on a slab in our DFT code, with a search for lower electronic states, 2 runs (72 to 75 atoms): 39 to 64 s each on 16 vCPUs (AMD EPYC).", "searches for saddles and their ends with a learned potential, and not DFT (75 atoms): 20 s on one shared H100.", "rev-vdW-DF2 force constants of an adsorbate by finite differences in our DFT code (75 atoms): 311 s on 16 vCPUs (AMD EPYC)."]}